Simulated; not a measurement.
{"formula": "La3Mg4Ir4", "space_group": "Immm", "property": "Mössbauer parameters", "of": {"nucleus": "193Ir"}, "method": {"name": "r²SCAN", "program": "dft", "known_error": "These runs use's own PAW data, which differ from the ground state's."}, "notes": ["Spin–orbit coupling is left out, which can move the gradients at and beside Ir. In our tests it moved some heavy elements' by next to nothing, and Bi's in Bi₂Se₃ by over half.", "Where the asymmetry is near 1, the signs and Vzz's axis say little."], "values": {"sites": {"Ir1": {"isomer_shift_mm_per_s": 2.07, "quadrupole_splitting_mm_per_s": 2.7, "Vzz_1e21_V_per_m2": 17.1, "asymmetry": 0.38, "Vzz_axis": "along a"}, "Ir2": {"isomer_shift_mm_per_s": 1.87, "quadrupole_splitting_mm_per_s": 2.83, "Vzz_1e21_V_per_m2": 16.1, "asymmetry": 0.93, "Vzz_axis": "along c"}}, "mean_isomer_shift_mm_per_s": 1.97}, "structure": {"cell": {"a": 4.117, "b": 7.89, "c": 14.529}, "sites": [["La", "2a", 0, 0, 0], ["La", "4j", 0.5, 0, 0.3831], ["Mg", "8l", 0, 0.31, 0.3244], ["Ir", "4h", 0, 0.1923, 0.5], ["Ir", "4i", 0, 0, 0.2311]], "relaxed_in": "r²SCAN", "starting_structure": "a calculated one from the Alexandria database"}, "ground_state": {"method": "r²SCAN", "program": "dft", "energy_above_hull_meV_per_atom": 61, "magnetic_order": "none"}, "notes_on_the_results": {"notes": ["The parameters are for atoms at rest. Velocities are for the γ ray of 73 keV. The splitting has the sign of eQVzz, for the ground level's tabulated quadrupole moment Q of +751 mb (Stone, IAEA, INDC(NDS)-0833, 2021). A site's number counts its element's sites in the structure's order.", "By Löwdin's projections in the DFT code, Ir1's d orbitals hold 8.35 electrons, and dxy + dx²−y² − (dxz + dyz)/2 − dz² is 0.00, with z along the axis of Vzz; Ir2's d orbitals hold 8.62 electrons, and dxy + dx²−y² − (dxz + dyz)/2 − dz² is +0.04, with z along the axis of Vzz. These counts move charge from anions to cations, so they compare only between sites with like neighbours, and to about 0.03 electron. A positive imbalance makes Vzz more positive, but uneven p orbitals, which aren't counted, often outweigh it.", "The isomer shift is against Ir metal, from the density at the nucleus by a straight line that is fitted to the measured shifts of 7 sites. So few sites make the known error itself unsure, and five of them are complex ions, which we calculated in salts of our own choice."]}, "run_times": {"this_property": ["r²SCAN single point with electric field gradients (11 atoms, 960 k-points): 1.9 min on 4 vCPUs (Intel Xeon).", "r²SCAN single point with electric field gradients on a coarser k-mesh as a check (11 atoms, 384 k-points): 50 s on 4 vCPUs (Intel Xeon).", "r²SCAN single point (11 atoms, 384 k-points): 29 s on 4 vCPUs (AMD EPYC).", "Together these used 13 vCPU-minutes."]}}